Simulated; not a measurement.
{"series": "The ions of HfCp₂₋ₙHₙ, in the gas", "what_changes": "the number of Cp ligands that H replaces, n", "about": "These values are gathered from the members' own records, and the series may have further members that aren't given here. A pair of members is compared in the methods that have both. The methods disagree on it if two put it in opposite orders, each by more than any stated margin, and it's otherwise too close to tell if one is within that margin. Signs are counted likewise. A percentage is null where the mean size is within the margin. Agreement between methods doesn't show that they're right.", "quantities": [{"quantity": "the vertical ionisation energy, in eV", "methods_and_checks": ["Single points in PySCF, in a triple-zeta basis with diffuse functions (quadruple zeta for CCSD(T)), on ωB97X-D3(BJ) structures, with a shared spin–orbit shift and, unless the value is vertical, zero-point energy. A member may never have been made. The check that follows covers only the members that are marked as within it. On 24 measured vertical ionisation energies of transition metals' compounds (d⁰ and d¹⁰ halides and oxides, metallocenes and two carbonyls), ωB97M-V is off by a mean of 0.22 eV (2.3%), which passes the limit of 5% that was set beforehand, as do its trends."], "members": [{"member": "HfCp2", "note": "The singlet of HfCp2 lies too close to its triplet to be sure of its spin.", "ωB97M-V": 5.37, "PBE0-D3(BJ)": 5.5, "r²SCAN-D4": 5.61, "B2GP-PLYP-D3(BJ)": 5.45}, {"member": "HfCpH", "note": "The methods disagree on the spin of HfCpH: the triplet is lower in r²SCAN-D4, by up to 0.05 eV. The relaxed HfCpH is taken as the singlet in every method. In ωB97M-V, HfCpH is a mixture of spins (⟨S²⟩ is 0.52, against 0.00 for a pure singlet), and no energy is corrected for that. Its own record has more doubts.", "ωB97M-V": 6.6, "PBE0-D3(BJ)": 6.57, "r²SCAN-D4": 6.69, "B2GP-PLYP-D3(BJ)": 6.48, "CCSD(T)": 6.56}, {"member": "HfH2", "note": "In ωB97M-V, HfH2 is a mixture of spins (⟨S²⟩ is 0.32, against 0.00 for a pure singlet), and no energy is corrected for that.", "ωB97M-V": 7.31, "PBE0-D3(BJ)": 7.28, "r²SCAN-D4": 7.36, "B2GP-PLYP-D3(BJ)": 7.21, "CCSD(T)": 7.3}], "agreement": {"margin": 0.05, "all methods": {"on_each_member's_sign": {"agree": 3, "disagree": 0}, "on_each_pair's_order": {"agree": 3, "disagree": 0}}, "PBE0-D3(BJ) against ωB97M-V": {"on_each_member's_sign": {"agree": 3, "disagree": 0}, "on_each_pair's_order": {"agree": 3, "disagree": 0}, "mean_difference": 0.0233, "mean_absolute_difference_as_percent_of_the_mean_size": 1.0, "mean_absolute_difference_in_changes_between_members_as_percent_of_their_mean_size": 8.2}, "r²SCAN-D4 against ωB97M-V": {"on_each_member's_sign": {"agree": 3, "disagree": 0}, "on_each_pair's_order": {"agree": 3, "disagree": 0}, "mean_difference": 0.127, "mean_absolute_difference_as_percent_of_the_mean_size": 2.0, "mean_absolute_difference_in_changes_between_members_as_percent_of_their_mean_size": 9.8}, "B2GP-PLYP-D3(BJ) against ωB97M-V": {"on_each_member's_sign": {"agree": 3, "disagree": 0}, "on_each_pair's_order": {"agree": 3, "disagree": 0}, "mean_difference": -0.0467, "mean_absolute_difference_as_percent_of_the_mean_size": 1.6, "mean_absolute_difference_in_changes_between_members_as_percent_of_their_mean_size": 10.3}, "CCSD(T) against ωB97M-V": {"on_each_member's_sign": {"agree": 2, "disagree": 0}, "on_each_pair's_order": {"agree": 1, "disagree": 0}, "mean_difference": -0.025, "mean_absolute_difference_as_percent_of_the_mean_size": 0.4, "mean_absolute_difference_in_changes_between_members_as_percent_of_their_mean_size": 4.2}}}, {"quantity": "the adiabatic ionisation energy, in eV", "methods_and_checks": ["Single points in PySCF, in a triple-zeta basis with diffuse functions (quadruple zeta for CCSD(T)), on ωB97X-D3(BJ) structures, with a shared spin–orbit shift and, unless the value is vertical, zero-point energy. A member may never have been made. Each ion has the lowest form that any start reached. Other isomers weren't searched for, and may lie lower. The check that follows covers only the members that are marked as within it. On 23 measured adiabatic ionisation energies of transition metals' compounds (small oxides, carbonyls, Cp compounds and three monofluorides), ωB97M-V is off by a mean of 0.22 eV (2.9%), which passes the limit of 5% that was set beforehand, as do its trends."], "members": [{"member": "HfCp2", "note": "The singlet of HfCp2 lies too close to its triplet to be sure of its spin.", "ωB97M-V": 5.23, "PBE0-D3(BJ)": 5.31, "r²SCAN-D4": 5.39, "B2GP-PLYP-D3(BJ)": 5.29}, {"member": "HfCpH", "note": "The methods disagree on the spin of HfCpH: the triplet is lower in r²SCAN-D4, by up to 0.05 eV. The relaxed HfCpH is taken as the singlet in every method. In ωB97M-V, HfCpH is a mixture of spins (⟨S²⟩ is 0.52, against 0.00 for a pure singlet), and no energy is corrected for that. Its own record has more doubts.", "ωB97M-V": 6.23, "PBE0-D3(BJ)": 6.09, "r²SCAN-D4": 6.13, "B2GP-PLYP-D3(BJ)": 6.14, "CCSD(T)": 6.24}, {"member": "HfH2", "note": "In ωB97M-V, HfH2 is a mixture of spins (⟨S²⟩ is 0.32, against 0.00 for a pure singlet), and no energy is corrected for that.", "ωB97M-V": 7.07, "PBE0-D3(BJ)": 7.02, "r²SCAN-D4": 7.07, "B2GP-PLYP-D3(BJ)": 6.96, "CCSD(T)": 7.08}], "agreement": {"margin": 0.05, "all methods": {"on_each_member's_sign": {"agree": 3, "disagree": 0}, "on_each_pair's_order": {"agree": 3, "disagree": 0}}, "PBE0-D3(BJ) against ωB97M-V": {"on_each_member's_sign": {"agree": 3, "disagree": 0}, "on_each_pair's_order": {"agree": 3, "disagree": 0}, "mean_difference": -0.0367, "mean_absolute_difference_as_percent_of_the_mean_size": 1.5, "mean_absolute_difference_in_changes_between_members_as_percent_of_their_mean_size": 12.0}, "r²SCAN-D4 against ωB97M-V": {"on_each_member's_sign": {"agree": 3, "disagree": 0}, "on_each_pair's_order": {"agree": 3, "disagree": 0}, "mean_difference": 0.02, "mean_absolute_difference_as_percent_of_the_mean_size": 1.4, "mean_absolute_difference_in_changes_between_members_as_percent_of_their_mean_size": 14.1}, "B2GP-PLYP-D3(BJ) against ωB97M-V": {"on_each_member's_sign": {"agree": 3, "disagree": 0}, "on_each_pair's_order": {"agree": 3, "disagree": 0}, "mean_difference": -0.0467, "mean_absolute_difference_as_percent_of_the_mean_size": 1.4, "mean_absolute_difference_in_changes_between_members_as_percent_of_their_mean_size": 9.2}, "CCSD(T) against ωB97M-V": {"on_each_member's_sign": {"agree": 2, "disagree": 0}, "on_each_pair's_order": {"agree": 1, "disagree": 0}, "mean_difference": 0.01, "mean_absolute_difference_as_percent_of_the_mean_size": 0.2, "mean_absolute_difference_in_changes_between_members_as_percent_of_their_mean_size": 0.0}}}, {"quantity": "the adiabatic electron affinity, in eV", "methods_and_checks": ["Single points in PySCF, in a triple-zeta basis with diffuse functions (quadruple zeta for CCSD(T)), on ωB97X-D3(BJ) structures, with a shared spin–orbit shift and, unless the value is vertical, zero-point energy. A member may never have been made. Each ion has the lowest form that any start reached. Other isomers weren't searched for, and may lie lower. The check that follows covers only the members that are marked as within it. On 36 measured adiabatic electron affinities of transition metals' compounds (mostly oxides and carbonyls, with only two halides), ωB97M-V is off by a mean of 0.20 eV (9.8%), which passes the limit of 12% that was set beforehand, as do its trends."], "members": [{"member": "HfCp2", "note": "HfCp2⁻ holds its electron so weakly that more diffuse functions might bind it markedly more. The singlet of HfCp2 lies too close to its triplet to be sure of its spin.", "ωB97M-V": 0.09, "PBE0-D3(BJ)": 0.3, "r²SCAN-D4": 0.37, "B2GP-PLYP-D3(BJ)": 0.19}, {"member": "HfCpH", "note": "The methods disagree on the spin of HfCpH: the triplet is lower in r²SCAN-D4, by up to 0.05 eV. The relaxed HfCpH is taken as the singlet in every method. In ωB97M-V, HfCpH is a mixture of spins (⟨S²⟩ is 0.52, against 0.00 for a pure singlet), and no energy is corrected for that. Its own record has more doubts.", "ωB97M-V": 0.3, "PBE0-D3(BJ)": 0.36, "r²SCAN-D4": 0.44, "B2GP-PLYP-D3(BJ)": 0.31, "CCSD(T)": 0.51}, {"member": "HfH2", "note": "It's within the check. In ωB97M-V, HfH2 is a mixture of spins (⟨S²⟩ is 0.32, against 0.00 for a pure singlet), and no energy is corrected for that. In the reference determinant of B2GP-PLYP-D3(BJ), HfH2⁻ is a mixture of spins (⟨S²⟩ is 1.10, against 0.75 for a pure doublet), which makes B2GP-PLYP-D3(BJ) less sure.", "ωB97M-V": 0.54, "PBE0-D3(BJ)": 0.59, "r²SCAN-D4": 0.63, "B2GP-PLYP-D3(BJ)": 0.51, "CCSD(T)": 0.67}], "agreement": {"margin": 0.05, "all methods": {"on_each_member's_sign": {"agree": 3, "disagree": 0}, "on_each_pair's_order": {"agree": 3, "disagree": 0}}, "PBE0-D3(BJ) against ωB97M-V": {"on_each_member's_sign": {"agree": 3, "disagree": 0}, "on_each_pair's_order": {"agree": 3, "disagree": 0}, "mean_difference": 0.107, "mean_absolute_difference_as_percent_of_the_mean_size": 34.4, "mean_absolute_difference_in_changes_between_members_as_percent_of_their_mean_size": 35.6}, "r²SCAN-D4 against ωB97M-V": {"on_each_member's_sign": {"agree": 3, "disagree": 0}, "on_each_pair's_order": {"agree": 3, "disagree": 0}, "mean_difference": 0.17, "mean_absolute_difference_as_percent_of_the_mean_size": 54.8, "mean_absolute_difference_in_changes_between_members_as_percent_of_their_mean_size": 42.2}, "B2GP-PLYP-D3(BJ) against ωB97M-V": {"on_each_member's_sign": {"agree": 3, "disagree": 0}, "on_each_pair's_order": {"agree": 3, "disagree": 0}, "mean_difference": 0.0267, "mean_absolute_difference_as_percent_of_the_mean_size": 15.1, "mean_absolute_difference_in_changes_between_members_as_percent_of_their_mean_size": 28.9}, "CCSD(T) against ωB97M-V": {"on_each_member's_sign": {"agree": 2, "disagree": 0}, "on_each_pair's_order": {"agree": 1, "disagree": 0}, "mean_difference": 0.17, "mean_absolute_difference_as_percent_of_the_mean_size": 40.5, "mean_absolute_difference_in_changes_between_members_as_percent_of_their_mean_size": 33.3}}}, {"quantity": "the peak of the total cross section for ionisation by electrons, in Å²", "methods_and_checks": ["The binary-encounter-Bethe (BEB) model, on PySCF's Hartree–Fock orbitals with its threshold moved to DFT's ionisation energy, or on G₀W₀'s levels from ωB97X-D3(BJ). Both have core potentials beyond Ne. On 1 measured peak cross section of a transition metal's compound, BEB on Hartree–Fock's levels is off by 0.30 Å² (2.0%), but that is too few to judge."], "members": [{"member": "HfCp2", "note": "The singlet of HfCp2 lies too close to its triplet to be sure of its spin.", "BEB on Hartree–Fock's levels": 27.5, "BEB on G₀W₀'s levels": 31.4}, {"member": "HfCpH", "note": "The methods disagree on the spin of HfCpH: the triplet is lower in r²SCAN-D4, by up to 0.05 eV. The relaxed HfCpH is taken as the singlet in every method. In ωB97M-V, HfCpH is a mixture of spins (⟨S²⟩ is 0.52, against 0.00 for a pure singlet), and no energy is corrected for that. Its own record has more doubts.", "BEB on Hartree–Fock's levels": 16.8, "BEB on G₀W₀'s levels": 18.6}, {"member": "HfH2", "note": "In ωB97M-V, HfH2 is a mixture of spins (⟨S²⟩ is 0.32, against 0.00 for a pure singlet), and no energy is corrected for that.", "BEB on Hartree–Fock's levels": 7.0, "BEB on G₀W₀'s levels": 7.5}], "agreement": {"BEB on G₀W₀'s levels against BEB on Hartree–Fock's levels": {"on_each_member's_sign": {"agree": 3, "disagree": 0}, "on_each_pair's_order": {"agree": 3, "disagree": 0}, "mean_difference": 2.07, "mean_absolute_difference_as_percent_of_the_mean_size": 12.1, "mean_absolute_difference_in_changes_between_members_as_percent_of_their_mean_size": 16.6}}}, {"quantity": "the mean static electronic polarisability, in Å³", "methods_and_checks": ["ωB97M-V without its VV10 term, in PySCF, with all electrons in x2c-TZVPPall and diffuse functions. The polarisability is the electronic part alone, from the dipole in small static fields. The check that follows covers only the members that are marked as within it. On 16 measured polarisabilities (of hydrides, halides, three metallocenes and OsO4), ωB97M-V is off by a mean of 0.31 Å³ (3.6%), which passes the limit of 6% that was set beforehand, as do its trends."], "members": [{"member": "HfCp2", "note": "The singlet of HfCp2 lies too close to its triplet to be sure of its spin.", "ωB97M-V": 23.3}, {"member": "HfCpH", "note": "The methods disagree on the spin of HfCpH: the triplet is lower in r²SCAN-D4, by up to 0.05 eV. The relaxed HfCpH is taken as the singlet in every method. In ωB97M-V, HfCpH is a mixture of spins (⟨S²⟩ is 0.52, against 0.00 for a pure singlet), and no energy is corrected for that. Its own record has more doubts.", "ωB97M-V": 16.9}, {"member": "HfH2", "note": "In ωB97M-V, HfH2 is a mixture of spins (⟨S²⟩ is 0.32, against 0.00 for a pure singlet), and no energy is corrected for that.", "ωB97M-V": 10.9}]}]}